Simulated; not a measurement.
{"formula": "Cd(OH)2", "space_group": "Cm", "property": "Bader charges", "method": {"name": "r²SCAN, with Bader's analysis of the density", "program": "our DFT code", "known_error": "In our tests on over 100 crystals, our DFT code's and VASP's mean charges of an element differed by 0.01 e in the median, and by about 0.3 e at most, in perchlorates, where our DFT code's match a calculation with all the electrons."}, "notes": ["Sites are numbered by element in the order of the structure's list, and are given only where an element's atoms differ by 0.05 e or more.", "A Bader charge is not an oxidation state: in a salt it's usually smaller, and in an alloy it also counts how the atoms share the space.", "Our own script averages the atoms' charges, and gives any maximum of the density on a bond between two like atoms of a non-metal or metalloid to those atoms.", "The remaining notes are on the crystal's structure and ground state.", "The gap of an oxide of Zn, Cd, In or tetravalent Sn in r²SCAN is often half the real one."], "caution": "The crystal's structure or ground state is in some doubt; see the notes after the results.", "values": {"mean_charges_e": {"Cd": 1.34, "O": -1.24, "H": 0.57}, "charges_of_unlike_sites_e": {"H1": 0.55, "H2": 0.55, "H3": 0.6}, "mean_basin_volumes_Å3": {"Cd": 14.8, "O": 15.1, "H": 2.5}}, "structure": {"cell": {"a": 6.721, "b": 10.226, "c": 3.428, "beta": 122.06}, "sites": [["Cd", "4b", 0, 0.1529, 0], ["O", "2a", 0.1119, 0, 0.6022], ["O", "2a", 0.688, 0, 0.6288], ["O", "4b", 0.3821, 0.2194, 0.3792], ["H", "2a", 0.2813, 0, 0.7776], ["H", "2a", 0.6747, 0, 0.3335], ["H", "4b", 0.4813, 0.141, 0.4766]], "relaxed_in": "r²SCAN", "starting_structure": "a calculated one from the Materials Project"}, "ground_state": {"method": "r²SCAN", "program": "our DFT code", "energy_above_hull_meV_per_atom": 0, "magnetic_order": "none"}, "notes_on_the_results": {"notes": ["The remaining notes are on the crystal's structure and ground state.", "The crystal's relaxation moved far from the starting structure."]}, "run_times": {"this_property": ["Our DFT code, r²SCAN single point with Bader charges (10 atoms, 396 k-points): 26 s on 4 vCPUs (AMD EPYC)."]}}